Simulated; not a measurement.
{"formula": "Mg2TaN3", "space_group": "C2/c", "property": "Seebeck coefficient against doping and temperature", "of": {"carriers": "holes"}, "method": {"name": "Boltzmann equation at a constant relaxation time, on r²SCAN's bands with spin–orbit coupling", "program": "The DFT code and BoltzTraP2 26.3.1", "known_error": "In our only tests with gaps over 1 eV in r²SCAN, on three oxides and TiCoSb, whose gaps reach 2.2 eV, it fell short of all 14 measured coefficients, typically by a third."}, "notes": ["BoltzTraP2 interpolated the bands from 385 k-points that symmetry leaves distinct, and misses further points near the edges by about 1 meV.", "Each mass is that of one parabolic band with as many holes and the same conductivity or Seebeck coefficient.", "The values without an axis are for grains of all orientations side by side. In so low a symmetry the axes are the conductivity's principal ones, which are found anew at each doping and temperature.", "While one sign of carrier conducts, the coefficient depends on how the relaxation time changes with energy, and not on its length. The second set of values has scattering in proportion to the density of states, which in doped crystals missed measurements by more, nearly always falling short, and sometimes had the wrong sign.", "Doping only moves the Fermi level in the static crystal's bands, which is crude at 10²¹ per cm³. Phonon drag and polarons are left out, and whether the crystal can be so doped or so heated isn't calculated.", "The remaining notes are on the crystal's structure and ground state.", "The gap in r²SCAN is typically 20 to 30% too narrow, by our tests."], "caution": "Some of these results are doubtful; see the notes after them.", "structure": {"cell": {"a": 9.463, "b": 6.16, "c": 5.681, "beta": 117.45}, "sites": [["Mg", "8f", 0.1642, 0.08, 0.0759], ["Ta", "4e", 0, 0.4109, 0.25], ["N", "4e", 0, 0.0994, 0.25], ["N", "8f", 0.156, 0.431, 0.0748]], "relaxed_in": "r²SCAN", "starting_structure": "a guess, made by putting other elements into another crystal's structure, and relaxing or resizing it with learned potentials"}, "values": {"net_doping_per_cm3": [1e+18, 1e+19, 1e+20, 1e+21], "seebeck_coefficient_microvolt_per_K": {"300 K": [449, 255, 95, 29], "600 K": [543, 346, 165, 73], "900 K": [612, 415, 228, 115]}, "seebeck_coefficient_with_scattering_by_density_of_states_microvolt_per_K": {"300 K": [395, 205, 58, -24], "600 K": [484, 288, 109, -21], "900 K": [538, 341, 152, 1]}, "seebeck_coefficient_by_axis_microvolt_per_K": {"best conducting": {"300 K": [449, 256, 95, 34], "600 K": [544, 348, 167, 82], "900 K": [616, 419, 234, 127]}, "second": {"300 K": [449, 256, 95, 21], "600 K": [543, 347, 165, 55], "900 K": [607, 410, 222, 92]}, "third": {"300 K": [447, 254, 92, 25], "600 K": [538, 342, 159, 68], "900 K": [604, 407, 220, 110]}}, "conductivity_over_relaxation_time_1e18_per_ohm_m_s": {"300 K": [0.042, 0.42, 3.9, 24], "600 K": [0.038, 0.38, 3.6, 22], "900 K": [0.033, 0.32, 3.1, 20]}, "conductivity_over_relaxation_time_by_axis_1e18_per_ohm_m_s": {"best conducting": {"300 K": [0.07, 0.69, 6.5, 42], "600 K": [0.064, 0.63, 6.0, 39], "900 K": [0.055, 0.55, 5.2, 36]}, "second": {"300 K": [0.036, 0.35, 3.3, 20], "600 K": [0.033, 0.32, 3.1, 18], "900 K": [0.028, 0.27, 2.6, 15]}, "third": {"300 K": [0.021, 0.21, 1.9, 9.8], "600 K": [0.019, 0.19, 1.7, 9.5], "900 K": [0.016, 0.16, 1.4, 8.6]}}, "fermi_level_below_the_valence_band_top_eV": {"300 K": [-0.07, -0.01, 0.1, 0.38], "600 K": [-0.2, -0.08, 0.07, 0.34], "900 K": [-0.36, -0.18, 0.02, 0.29]}, "conductivity_mass_in_electron_masses": {"300 K": [0.66, 0.67, 0.72, 1.2], "600 K": [0.73, 0.74, 0.78, 1.3], "900 K": [0.86, 0.87, 0.92, 1.4]}, "seebeck_mass_in_electron_masses": {"300 K": [0.71, 0.71, 0.73, 0.97], "600 K": [0.73, 0.74, 0.76, 1.3], "900 K": [0.83, 0.84, 0.88, 1.4]}, "highest_power_factor_over_relaxation_time_1e10_W_per_m_K2_s": {"300 K": 3.7, "600 K": 12, "900 K": 26}, "doping_at_that_power_factor_per_cm3": {"300 K": 5e+19, "600 K": 1e+21, "900 K": 1e+21}, "seebeck_coefficient_at_that_power_factor_microvolt_per_K": {"300 K": 138, "600 K": 73, "900 K": 115}, "with_a_coefficient_of_at_least_100_microvolt_per_K": {"highest_power_factor_over_relaxation_time_1e10_W_per_m_K2_s": {"600 K": 10}, "doping_at_that_power_factor_per_cm3": {"600 K": 2e+20}, "seebeck_coefficient_at_that_power_factor_microvolt_per_K": {"600 K": 135}}, "gap_of_these_bands_eV": 2.0}, "ground_state": {"method": "r²SCAN", "program": "dft", "energy_above_hull_meV_per_atom": 0, "magnetic_order": "none"}, "notes_on_the_results": {"notes": ["The bands have a gap of 2.00 eV, against a gap of 2.00 eV without spin–orbit coupling.", "Within 0.3 eV of their top, the valence bands have maxima at Γ (one valley).", "The highest power factor is sought among the dopings of 10¹⁷ to 10²¹ per cm³ that give the coefficient the carriers' own sign, and leave the Fermi level within 0.5 eV of the gap. At 600 and 900 K it is still rising at one of those limits. At 600 K its coefficient is under 100 μV/K in size, so the carriers' own conduction of heat would leave a poor thermoelectric."]}, "run_times": {"this_property": ["r²SCAN+SOC single point with band energies, 3 runs (12 atoms, 60 k-points): from 12 s (bands at 76 k-points) to 27 s (bands at 179 k-points) on 16 vCPUs (AMD EPYC), summing to 63 s.", "BoltzTraP2, band interpolation and Boltzmann transport (12 atoms, 6 bands, 385 irreducible k-points): 7 s on 4 vCPUs (AMD EPYC).", "BoltzTraP2, band interpolation and search for valleys (12 atoms, 6 bands, 385 irreducible k-points): 5 s on 4 vCPUs (AMD EPYC).", "Together these used 18 vCPU-minutes."]}}